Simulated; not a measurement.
{"formula": "Sr2TbInS5", "space_group": "Cmc2_1", "property": "effective masses", "method": {"name": "r²SCAN without spin–orbit coupling or phonons, as the bare bands' conductivity masses, averaged over each edge's carriers at 300 K", "program": "Our DFT code and BoltzTraP2 26.3.1", "known_error": "We have no test with 4f electrons in the core, and in our tests against HSE06 with spin–orbit coupling, r²SCAN's mean masses were 8% off for the electrons of 12 semiconductors and 13% off for the holes of nine, which were mostly too light."}, "notes": ["A carrier's mass is the harmonic mean over directions.", "The distance to the next band is the least at one k-point, among the states within 0.1 eV of the edge.", "Spin–orbit coupling on its heavy atoms can change the masses markedly.", "Real 4f levels, which are left out, can lie within the gap, and then take the place of a band edge.", "The remaining notes are on the crystal's structure and ground state.", "Tb is calculated as trivalent, with its 4f electrons held in the core, so their moment and levels are left out. Its PAW file is pslibrary's, regenerated with an added f projector that was set by agreement with VASP.", "The gap in r²SCAN is usually too narrow, but the 4f levels that are left out, above all Pr's and Tb's, can really lie inside a wide gap, and make the real one narrower still."], "structure": {"cell": {"a": 4.045, "b": 17.202, "c": 12.694}, "sites": [["Sr", "4a", 0, 0.1123, 0], ["Sr", "4a", 0, 0.1384, 0.3836], ["Tb", "4a", 0, 0.2135, 0.6747], ["In", "4a", 0, 0.473, 0.2364], ["S", "4a", 0, 0.0519, 0.6294], ["S", "4a", 0, 0.2847, 0.0289], ["S", "4a", 0, 0.3163, 0.3178], ["S", "4a", 0, 0.3695, 0.6885], ["S", "4a", 0, 0.492, 0.9195]], "relaxed_in": "r²SCAN", "starting_structure": "a calculated one from the Alexandria database"}, "values": {"electron_mass_mₑ": 0.42, "electron_masses_by_direction_mₑ": {"along a": 0.25, "along c": 0.41, "along b": 1.2}, "electron_density_of_states_mass_mₑ": 0.46, "effective_density_of_conduction_states_at_300_K_per_cm3": 7.7e+18, "conduction_bottom_at": "Γ", "distance_to_the_next_conduction_band_eV": 0.24, "hole_mass_mₑ": 1.6, "hole_masses_by_direction_mₑ": {"along c": 1.1, "along a": 1.3, "along b": 4.5}, "hole_density_of_states_mass_mₑ": 1.6, "effective_density_of_valence_states_at_300_K_per_cm3": 4.9e+19, "valence_top_at": "Γ", "distance_to_the_next_valence_band_eV": 0.03}, "ground_state": {"method": "r²SCAN", "program": "our DFT code", "energy_above_hull_meV_per_atom": 13, "magnetic_order_without_4f_moments": "none"}, "run_times": {"this_property": ["Our DFT code, r²SCAN single point with band energies, 6 runs (18 atoms, 24 k-points): from 10 s (bands at 34 k-points) to 32 s (bands at 209 k-points) on 16 vCPUs (AMD EPYC), summing to 2.3 min.", "BoltzTraP2, band interpolation and Boltzmann transport (18 atoms, 8 bands, 392 irreducible k-points): 10 s on 4 vCPUs (AMD EPYC).", "Together these used 37 vCPU-minutes."]}}